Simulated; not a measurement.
{"formula": "CaYCuSe3", "space_group": "P2_1/m", "property": "relaxed structure and formation energy", "method": {"name": "r²SCAN", "program": "dft", "known_error": "On compounds other than oxides and halides in our tests, it missed measured formation enthalpies by 0.06 eV per atom and volumes by 1.6% on average. Its competing phases and elements may have used one too. Put on one zero, their energies agreed within 0.13 meV per atom in nine of ten, but about one magnetic run in fifty ended in another state."}, "notes": ["A learned potential took the relaxation's first steps, and DFT finished it. No distortion of lower symmetry was looked for, except any that an order of spins or orbitals brings, so the crystal may be unstable against one.", "The hull is built from a list of measured and predicted phases of these elements, in the same method. Most of those were relaxed by a learned potential and then loosely by DFT, which in a few left the potential's cell as it was.", "In our tests the cohesive energies of 22 transition metals missed by 0.4 eV per atom on average, and a compound carries its elements' errors in proportion.", "A label such as Se1 counts that element's sites, in the structure's order.", "r²SCAN puts Cu's and Ag's filled d levels too high, so such a compound's gap is typically 0.6 to 1.1 eV too narrow, and can close."], "structure": {"cell": {"a": 8.256, "b": 3.987, "c": 8.957, "beta": 102.48}, "sites": [["Ca", "2e", 0.1859, 0.25, 0.2442], ["Y", "2e", 0.6741, 0.25, 0.1715], ["Cu", "2e", 0.0792, 0.25, 0.5801], ["Se", "2e", 0.0904, 0.25, 0.8587], ["Se", "2e", 0.5759, 0.25, 0.8383], ["Se", "2e", 0.7695, 0.25, 0.4923]], "relaxed_in": "r²SCAN", "before_relaxation": {"source": "a calculated one from the Alexandria database", "space_group": "P2_1/m", "cell": {"a": 8.272, "b": 4.004, "c": 9.019, "beta": 102.51}, "sites": [["Ca", "2e", 0.1862, 0.25, 0.2461], ["Y", "2e", 0.6746, 0.25, 0.1712], ["Cu", "2e", 0.0806, 0.25, 0.5823], ["Se", "2e", 0.0891, 0.25, 0.8602], ["Se", "2e", 0.5762, 0.25, 0.8384], ["Se", "2e", 0.7673, 0.25, 0.492]]}}, "values": {"formation_energy_eV_per_atom": -1.732, "energy_above_hull_meV_per_atom": 6, "cohesive_energy_eV_per_atom": 4.68, "band_gap_eV": 0.82, "gap_is_direct": false, "least_direct_gap_eV": 0.83, "density_g_per_cm3": 4.95, "volume_Å3_per_atom": 23.99, "magnetic_order": "none", "dimensions_of_bonding": 3, "is_polar": false, "nearest_neighbours_Å": {"Cu–Se": 2.48, "Y–Se": 2.81, "Ca–Se": 3.0}, "neighbours": {"Ca": "7 Se at 3.00 to 3.37 Å and 1 Cu at 3.31 Å", "Y": "6 Se at 2.81 to 2.92 Å [YSe₆ octahedron, angles 86 to 94°]", "Cu": "4 Se (1 at 2.48 and 3 at 2.51 Å) and 2 Cu at 2.63 Å [CuSe₄ tetrahedron, angles 97 to 117°]", "Se1": "1 Cu at 2.48 Å, 2 Y at 2.84 Å and 3 Ca (2 at 3.02 and 1 at 3.37 Å)", "Se2": "3 Y (2 at 2.86 and 1 at 2.92 Å) and 2 Ca at 3.00 Å", "Se3": "3 Cu at 2.51 Å, 1 Y at 2.81 Å and 2 Ca at 3.05 Å"}, "shortest_distances_of_other_pairs_Å": {"Y–Cu": 3.33, "Ca–Ca": 3.99, "Y–Y": 3.99}, "lowest_mixture_of_other_formulas": [{"formula": "Y2Se3", "space_group": "Fddd", "share_of_atoms": 0.417, "formation_energy_eV_per_atom": -2.198, "structure_is_from": "the Materials Project"}, {"formula": "CaSe", "space_group": "Fm-3m", "share_of_atoms": 0.333, "formation_energy_eV_per_atom": -2.324, "structure_is_from": "the Materials Project"}, {"formula": "Cu3Se2", "space_group": "P-42_1m", "share_of_atoms": 0.208, "formation_energy_eV_per_atom": -0.191, "structure_is_from": "the Materials Project"}, {"formula": "Cu", "share_of_atoms": 0.042}], "energy_above_that_mixture_meV_per_atom": -1}, "notes_on_the_results": {"notes": ["Through its 7 Se, Ca shares faces with 2 Ca, edges with 2 Ca, 4 Y and 3 Cu, and corners with 6 Y and 3 Cu. Through its 6 Se, Y shares edges with 4 Ca, 4 Y and 2 Cu, and corners with 6 Ca and 1 Cu. Through its 4 Se, Cu shares edges with 3 Ca, 2 Y and 2 Cu, and corners with 3 Ca, 1 Y and 2 Cu (Cu–Se–Cu 105°).", "The formation energy is relative to fcc Ca, hcp Y (ferromagnetic in r²SCAN, unlike the real metal; the moments lower that metal by about 40 meV per Y atom), fcc Cu and trigonal Se.", "The crystal lies 6 meV per atom above another structure of this formula, one from OQMD in space group Pnma. That structure has a formation energy of −1.738 eV per atom and 23.3 Å³ per atom, and is listed with 24 atoms in its primitive cell. On its own mesh of k-points, that structure's gap is 1.3 eV in r²SCAN.", "No moments survive from a start with parallel spins.", "The band gap is indirect, from Γ to the zone-boundary point k = (0, 0, 0.5). The least direct gap lies at Γ. Here k is in the reciprocal axes of the conventional cell."]}, "run_times": {"relaxation_and_ground_state": ["The learned potential PET-MAD, first guess at the structure, which DFT may not use (12 atoms): 12 s on 4 vCPUs (AMD EPYC).", "r²SCAN single point, 2 runs (12 atoms): 19 s (36 k-points, spin-polarised) and 26 s (150 k-points) on 4 vCPUs (AMD EPYC).", "r²SCAN single point (12 atoms, 192 k-points): 13 s on 16 vCPUs (AMD EPYC).", "r²SCAN relaxation (12 atoms, 72 k-points, 6 steps): 16 s on 16 vCPUs (AMD EPYC).", "r²SCAN single point with band energies (12 atoms, 80 k-points, bands at 147 k-points): 20 s on 16 vCPUs (AMD EPYC).", "r²SCAN single point with band energies (12 atoms, 80 k-points, bands at 23 k-points): 22 s on 4 vCPUs (AMD EPYC).", "Together these used 18 vCPU-minutes."]}}